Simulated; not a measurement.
{"formula": "Hf2TiB2", "space_group": "Immm", "property": "electric field gradients and quadrupole couplings", "method": {"name": "r²SCAN", "program": "dft", "known_error": "In our tests on 74 crystals, 83 quadrupole couplings of various elements lay typically 10% from the measured ones, and within 25% four times in five, though small ones can be far off."}, "notes": ["The gradients are for atoms at rest. Vzz is the tensor's principal value of largest size. A coupling is the size of eQVzz/h, for the isotope's tabulated quadrupole moment Q (Stone, IAEA, INDC(NDS)-0833, 2021).", "Spin–orbit coupling is left out, which can move the gradients at and beside Hf. In our tests it moved some heavy elements' by next to nothing, and Bi's in Bi₂Se₃ by over half."], "caution": "Some of these results are doubtful; see the notes after them.", "values": {"sites": {"Hf": {"Vzz_1e21_V_per_m2": 8.73, "asymmetry": 0.61, "isotope": "177Hf", "quadrupole_coupling_size_MHz": 711, "highest_NQR_line_MHz": 146}, "Ti": {"Vzz_1e21_V_per_m2": -6.64, "asymmetry": 0.66, "isotope": "49Ti", "quadrupole_coupling_size_MHz": 39.6, "highest_NQR_line_MHz": 8.11}, "B": {"Vzz_1e21_V_per_m2": -0.48, "asymmetry": 0.93, "Vzz_axis": "along a", "isotope": "11B", "quadrupole_coupling_size_MHz": 0.472, "highest_NQR_line_MHz": 0.267}}}, "structure": {"cell": {"a": 3.371, "b": 5.066, "c": 8.099}, "sites": [["Hf", "4i", 0, 0, 0.303], ["Ti", "2b", 0, 0.5, 0.5], ["B", "4g", 0, 0.3186, 0]], "relaxed_in": "r²SCAN", "starting_structure": "a calculated one from the Alexandria database"}, "ground_state": {"method": "r²SCAN", "program": "dft", "energy_above_hull_meV_per_atom": 74, "magnetic_order": "none"}, "notes_on_the_results": {"notes": ["By Löwdin's projections, B's p orbital along the axis of Vzz holds 0.96 electrons, and the two across it 0.91 each on average. These counts move charge from anions to cations, so they compare only between sites with like neighbours, and to about 0.03 electron. In our tests an imbalance of under 0.2 electron followed the gradient poorly.", "At Hf and Ti, a coarser mesh of k-points may change the gradient by up to a quarter, or by 0.04 × 10²¹ V/m² where it is small.", "Where the asymmetry is near 1, Vzz's sign and axis say little."]}, "run_times": {"this_property": ["r²SCAN single point with electric field gradients (5 atoms, 6,144 k-points): 13 s on 16 vCPUs (AMD EPYC).", "r²SCAN single point with electric field gradients (5 atoms, 3,000 k-points): 62 s on 4 vCPUs (Intel Xeon).", "r²SCAN single point (5 atoms, 1,296 k-points): 40 s on 4 vCPUs (Intel Xeon).", "Together these used 10 vCPU-minutes."]}}